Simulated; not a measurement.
{"formula": "K3CeBi3S8", "space_group": "R-3m", "property": "spin–orbit splittings at the band edges", "method": {"name": "r²SCAN with spin–orbit coupling", "program": "dft", "known_error": "In our tests on 11 semiconductors with no atom heavier than tellurium, r²SCAN's split-off energies were typically 5% under the measured ones (in Carrier and Wei, arXiv:cond-mat/0403409), while its gaps are usually too narrow, and its spin splittings have had only one test against measurement (Sakano et al., arXiv:1205.3005)."}, "notes": ["The bands, and so the gap, were made self-consistent with spin–orbit coupling, with no atom moved.", "The crystal has an inversion, which with time reversal keeps every level twofold, so no band's spins are split.", "Coordinates of k are in the reciprocal axes of the conventional cell.", "The remaining notes are on the crystal's structure and ground state.", "r²SCAN leaves the 4f electron of trivalent Ce at the Fermi level, which can make an insulator a metal. A partly filled 4f shell has several states in r²SCAN, and a calculation can end in one that is up to 0.1 eV per atom above the lowest."], "caution": "The crystal's structure or ground state is in some doubt; see the notes after the results.", "structure": {"cell": {"a": 8.154, "c": 22.242}, "sites": [["K", "9d", 0.5, 0, 0.5], ["Ce", "3a", 0, 0, 0], ["Bi", "9e", 0.5, 0, 0], ["S", "6c", 0, 0, 0.2622], ["S", "18h", 0.1618, 0.8382, 0.0679]], "relaxed_in": "r²SCAN+rVV10", "starting_structure": "a calculated one from the Alexandria database"}, "values": {"r²SCAN_gap_without_the_coupling_eV": 1.23, "r²SCAN_gap_with_the_coupling_eV": 1.13, "valence_top_at": "zone-boundary point k = (0.5, 0, 0.5)", "conduction_bottom_at": "zone-boundary point k = (0, 0, 1.5)", "valence_spin_splitting_meV": 0, "valence_spin_splitting_coefficient_α_eV_Å": 0, "conduction_spin_splitting_meV": 0, "conduction_spin_splitting_coefficient_α_eV_Å": 0}, "ground_state": {"method": "r²SCAN+rVV10", "program": "dft", "energy_above_hull_meV_per_atom": 25, "magnetic_order": "none"}, "notes_on_the_results": {"notes": ["Without the coupling, the valence edge at the zone-boundary point k = (0.5, 0, 0.5) has three levels within 254 meV. With it, the second pair of levels there lies 48 meV lower than the first, and the third 261 meV lower. The closest fit to one threefold level has a split-off energy of 24 meV. That doesn't count as a value, since unrelated levels can fit so small an energy by chance.", "Without the coupling, the conduction edge isn't a threefold level that lies clear of the other bands, so it gets no split-off energy.", "The remaining notes are on the crystal's structure and ground state.", "Spin–orbit coupling narrows the gap in r²SCAN+rVV10 little, if at all. In our tests on such compounds of Pb, Bi or Po, that gap was typically 20 to 30% narrower than HSE06's, which may itself be too wide.", "Its Ce comes out tetravalent, with no moment, which is doubtful in a compound without N, O, F or Cl: in our tests Ce was trivalent in all 30 such compounds that had a gap and a measured structure, though most of their formulas ask for that. So the real crystal, if it exists, may have moments on Ce, and then a narrower gap or none, whatever the method's usual error."]}, "run_times": {"this_property": ["r²SCAN single point, 2 runs (15 atoms): 16 s (25 k-points) and 16 s (98 k-points) on 4 vCPUs (Intel Xeon).", "r²SCAN single point with band energies, 2 runs (15 atoms, 25 k-points, bands at 36 k-points): 11 to 18 s each on 16 vCPUs (Intel Xeon).", "r²SCAN+SOC single point with band energies (15 atoms, 25 k-points, with a search for the band edges over many further k-points): 22 s on 16 vCPUs (Intel Xeon).", "Together these used 16 vCPU-minutes."]}}